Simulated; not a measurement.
{"formula": "Zr3PdPt2In3", "space_group": "P-62m", "property": "relaxed structure and formation energy", "method": {"name": "r²SCAN", "program": "dft", "known_error": "On alloys and other crystals with few anions or none in our tests, it missed measured formation enthalpies by 0.05 eV per atom and volumes by 1.5% on average. Its competing phases and elements may have used any of our builds. Put on one zero, their energies agreed within 0.13 meV per atom in nine of ten, but about one magnetic run in fifty ended in another state."}, "notes": ["A learned potential took the relaxation's first steps, and DFT finished it. No distortion of lower symmetry was looked for, except any that an order of spins or orbitals brings, so the crystal may be unstable against one.", "The values with spin–orbit coupling rest on a further run, with no atom moved. All the others leave it out.", "The hull is built from a list of measured and predicted phases of these elements, in the same method. Most of those were relaxed by a learned potential and then loosely by DFT, which in a few left the potential's cell as it was.", "In our tests the cohesive energies of 22 transition metals missed by 0.4 eV per atom on average, and a compound carries its elements' errors in proportion.", "The states at the Fermi level are averaged over about 0.1 eV.", "Our list of phases has no other structure of this formula, so none was compared."], "structure": {"cell": {"a": 7.476, "c": 3.618}, "sites": [["Zr", "3f", 0.4034, 0, 0], ["Pd", "1a", 0, 0, 0], ["Pt", "2d", "1/3", "2/3", 0.5], ["In", "3g", 0.7353, 0, 0.5]], "relaxed_in": "r²SCAN", "before_relaxation": {"source": "a calculated one from the Open Quantum Materials Database", "space_group": "P-62m", "cell": {"a": 7.573, "c": 3.593}, "sites": [["Zr", "3f", 0.3994, 0, 0], ["Pd", "1a", 0, 0, 0], ["Pt", "2d", "1/3", "2/3", 0.5], ["In", "3g", 0.7321, 0, 0.5]]}}, "values": {"formation_energy_eV_per_atom": -0.863, "energy_above_hull_meV_per_atom": 0, "cohesive_energy_eV_per_atom": 5.28, "band_gap_eV": 0.0, "states_at_fermi_level_per_eV_per_atom": 0.28, "unenhanced_sommerfeld_coefficient_mJ_per_K2_per_mol_of_atoms": 0.66, "density_g_per_cm3": 10.57, "volume_Å3_per_atom": 19.46, "magnetic_order": "none", "formation_energy_with_spin_orbit_eV_per_atom": -0.861, "band_gap_with_spin_orbit_eV": 0.0, "states_at_fermi_level_with_spin_orbit_per_eV_per_atom": 0.28, "dimensions_of_bonding": 3, "is_polar": false, "nearest_neighbours_Å": {"Pd–In": 2.68, "Pt–In": 2.78, "Zr–Pt": 2.91}, "neighbours": {"Zr": "4 Pt at 2.91 Å, 1 Pd at 3.02 Å, 6 In (2 at 3.07 and 4 at 3.21 Å) and 2 Zr at 3.62 Å", "Pd": "6 In at 2.68 Å and 3 Zr at 3.02 Å", "Pt": "3 In at 2.78 Å and 6 Zr at 2.91 Å", "In": "2 Pd at 2.68 Å, 2 Pt at 2.78 Å and 6 Zr (2 at 3.07 and 4 at 3.21 Å)"}, "shortest_distances_of_other_pairs_Å": {"In–In": 3.43, "Pd–Pd": 3.62, "Pt–Pt": 3.62}, "lowest_mixture_of_other_formulas": [{"formula": "ZrPtIn", "space_group": "P-62c", "share_of_atoms": 0.667, "formation_energy_eV_per_atom": -0.932, "structure_is_by_analogy": true}, {"formula": "ZrPdIn", "space_group": "P-62c", "share_of_atoms": 0.333, "formation_energy_eV_per_atom": -0.683, "structure_is_from": "our own calculations"}], "energy_above_that_mixture_meV_per_atom": -14}, "notes_on_the_results": {"notes": ["The formation energy is relative to ω-Zr (lower in r²SCAN than its usual form), fcc Pd (ferromagnetic in r²SCAN, unlike the real metal; the moments lower that metal by about 10 meV per Pd atom), fcc Pt and tetragonal In.", "The relaxed crystal is itself among the listed phases, one from OQMD.", "No lower state came from starting with parallel spins."]}, "run_times": {"relaxation_and_ground_state": ["The learned potential PET-MAD, first guess at the structure, which DFT may not use (9 atoms): 14 s on 4 vCPUs (AMD EPYC).", "r²SCAN single point, 5 runs (9 atoms): from 10 s (250 k-points, light settings) to 22 s (686 k-points) on 4 vCPUs (AMD EPYC), summing to 89 s.", "r²SCAN relaxation (9 atoms, 275 k-points, 5 steps): 20 s on 4 vCPUs (AMD EPYC).", "r²SCAN single point with band energies (9 atoms, 297 k-points, bands at 132 k-points): 13 s on 16 vCPUs (AMD EPYC).", "r²SCAN single point with density of states (9 atoms, 128 k-points, 1,024-point k-mesh for the density of states): 32 s on 4 vCPUs (AMD EPYC).", "r²SCAN+SOC single point with density of states (9 atoms, 128 k-points, 1,024-point k-mesh for the density of states): 24 s on 16 vCPUs (AMD EPYC).", "Together these used 20 vCPU-minutes."]}}